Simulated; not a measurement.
{"formula": "C8H14ClGaN6S2", "space_group": "P-1", "property": "point defect", "of": {"defect": "Ga vacancy"}, "method": {"name": "HSE06 supercell at one k-point, with the atoms held where r²SCAN+rVV10 left them after a search in PBEsol, and corrected for its size", "program": "VASP 6.6.1, with our DFT code for the band gap and the permittivities, and pydefect 0.10.1 for the correction"}, "notes": ["Charges from +3 to −1 were calculated, in a supercell of 192 atoms whose images lie 13.2 Å apart. There, at one mean-value k-point, away from Γ, VASP relaxed 14 defect structures with PBEsol, and then, with r²SCAN+rVV10, the best at each charge that the defect held. A relaxation stops, often at its first step in the second functional, once it is predicted to gain under 4 meV more in the first or 8 meV in the second, and that gain is counted. One that runs out of steps may have up to 50 meV left. The size correction (after Kumagai and Oba) uses a static permittivity of 3.3 to 5.5 by axis.", "Only the nearest neighbours are listed, so longer bonds may be left out."], "caution": "Some of these results are doubtful; see the notes after them.", "structure": {"cell": {"a": 7.432, "b": 8.3, "c": 12.78, "alpha": 71.93, "beta": 87.4, "gamma": 63.33}, "sites": [["Ga", "2i", 0.0586, 0.1718, 0.1995], ["C", "2i", 0.0292, 0.8267, 0.2345], ["C", "2i", 0.0585, 0.3017, 0.7665], ["C", "2i", 0.2068, 0.7694, 0.3089], ["C", "2i", 0.2396, 0.7585, 0.9803], ["C", "2i", 0.237, 0.1644, 0.5373], ["C", "2i", 0.3285, 0.5693, 0.3809], ["C", "2i", 0.4687, 0.0165, 0.3213], ["C", "2i", 0.4913, 0.7768, 0.0878], ["N", "2i", 0.0433, 1.0002, 0.8347], ["N", "2i", 0.1962, 0.9326, 0.913], ["N", "2i", 0.2557, 0.9044, 0.3017], ["N", "2i", 0.3672, 0.9997, 0.6288], ["N", "2i", 0.3829, 0.6809, 0.0655], ["N", "2i", 0.4246, 0.8716, 0.357], ["H", "2i", 0.0151, 0.561, 0.2983], ["H", "2i", 0.0483, 0.325, 0.8468], ["H", "2i", 0.123, 0.1344, 0.509], ["H", "2i", 0.1629, 0.2917, 0.5626], ["H", "2i", 0.2199, 0.2324, 0.7572], ["H", "2i", 0.2653, 0.5416, 0.4598], ["H", "2i", 0.3238, 0.1934, 0.4693], ["H", "2i", 0.3288, 0.8921, 0.6574], ["H", "2i", 0.3307, 0.4693, 0.3414], ["H", "2i", 0.3847, 0.9179, 0.0907], ["H", "2i", 0.4176, 0.3101, 0.8326], ["H", "2i", 0.4258, 0.5439, 0.1117], ["H", "2i", 0.41, 0.2062, 0.9762], ["H", "2i", 0.4825, 0.543, 0.399], ["S", "2i", 0.1228, 0.6208, 0.97], ["S", "2i", 0.3332, 0.229, 0.2114], ["Cl", "2i", 0.1532, 0.7201, 0.6782]], "relaxed_in": "r²SCAN+rVV10", "starting_structure": "a measured one from the Crystallography Open Database"}, "values": {"host_band_gap_eV": 2.27, "stable_charges": [0, -1], "transition_levels": [{"charges": "0/-1", "above_valence_band_eV": 0.77, "below_conduction_band_eV": 1.5}]}, "ground_state": {"method": "r²SCAN+rVV10", "program": "our DFT code", "energy_above_hull_meV_per_atom": 221, "magnetic_order": "none"}, "notes_on_the_results": {"notes": ["VASP then ran HSE06 on three of the defect's structures and on the perfect cell, with the atoms held. Those are the states that were stable in r²SCAN or might become so, and the hybrid hasn't tested any other charge. The valence-band top is the perfect cell's highest level, moved by r²SCAN's step from its k-point to the true top, and the gap of 2.3 eV is HSE06's by our DFT code.", "As the Fermi level rises through the gap, the defect's charge goes from 0 to −1. (0/−1) lies 0.77 eV above the valence-band top and 1.50 eV below the conduction-band bottom. No positive state was found to be stable in the gap (though the crossing (+1/0) lies only 0.02 eV inside the valence band).", "Counting from the valence-band top, the study from r²SCAN+rVV10's energies, in the same gap, has (+1/0) at 0.13 eV; (0/−1) at 0.80 eV.", "At a charge of 0, with one unpaired electron and 68% of the atoms' spin on three N and one C, one Cl atom nearby moves 1.3 Å, and then has 1 S at 2.03 Å. At a charge of −1, one S atom nearby moves 1.5 Å, and then has 1 N at 1.72 Å and 1 C at 1.81 Å.", "At a charge of +1, HSE06 leaves a force of 1.5 eV/Å, net of any in the perfect cell, on an atom of a localised state that misses being stable by 0.02 eV, so that state might gain up to some tenths of an eV by relaxing.", "The remaining notes are on the crystal's structure and ground state.", "Its volume ends 5% smaller than in the measured structure from which it began. The calculation leaves out thermal and zero-point expansion.", "In our tests on crystals of molecules, so narrow a gap in r²SCAN+rVV10 was typically 25 to 40% narrower than HSE06's, which may itself be too narrow."], "on_the_method": {"known_error": "This sort of defect wasn't checked systematically, but donors' levels deeper than 0.1 eV were 0.3 eV from measured ones on average, and anion vacancies' 0.5 eV."}}, "run_times": {"this_property": ["Our DFT code, r²SCAN single point, 2 runs (64 atoms): 10 s (18 k-points) and 33 s (75 k-points) on 16 vCPUs (Intel Xeon).", "Our DFT code, r²SCAN single point with band energies, 3 runs (64 atoms): from 30 s (18 k-points, bands at 38 k-points) to 63 s (18 k-points, bands at 95 k-points) on 16 vCPUs (Intel Xeon), summing to 2.2 min.", "Our DFT code, HSE06 single point with band energies (64 atoms, 18 k-points, bands at 2 k-points): 6.1 min on 32 vCPUs (Intel Xeon).", "Our DFT code, r²SCAN DFPT Γ-point phonons, permittivity and Born charges with their ground state (64 atoms, 24 k-points, further k-points of its own for the field's response): 3.7 min on 16 vCPUs (AMD EPYC).", "pydefect, finite-size charge corrections, 17 runs: 2 to 4 s each on 4 vCPUs (AMD EPYC), summing to 39 s.", "Its runs, timed or not, include those on the perfect crystal, and the semilocal search for the defect's structures."]}}